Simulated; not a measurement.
{"formula": "LiCaBi", "space_group": "P-62m", "property": "refractive index and optical absorption", "method": {"name": "r²SCAN+rVV10 by independent particles, moved to HSE06's gap, without excitons, local fields, phonons or spin–orbit coupling", "program": "dft", "known_error": "In our test on PbTe, whose gap spin–orbit coupling nearly closes, this method falsely made it a solar cell of 28% efficiency."}, "notes": ["If p, d or f levels of Bi form a band edge, spin–orbit coupling mixes them, which can shrink the spread between polarisations.", "The onsets share the error of HSE06's gap. In our tests on 56 compounds of Tl, Pb or Bi, HSE06 without spin–orbit coupling missed the measured gap by 0.5 eV on average, and was usually too wide.", "The remaining notes are on the crystal's structure and ground state.", "The ground state's two gaps alone don't show whether spin–orbit coupling has inverted the bands.", "Without spin–orbit coupling, the gap in r²SCAN+rVV10 of a compound of Pb, Bi or Po can be far wider than the real one, as it is in PbTe and Bi₂Te₃.", "With spin–orbit coupling a gap in r²SCAN+rVV10 is usually too narrow, unless the bands are inverted, so it needn't be nearer the real one than the gap without."], "caution": "Some of these results are doubtful; see the notes after them.", "values": {"refractive_index_at_long_wavelengths": 3.22, "electronic_permittivity": 10.4, "refractive_index_at_589_nm": 4.27, "refractive_index_at_589_nm_by_polarisation": {"across c": 4.41, "along c": 3.96}, "birefringence_at_long_wavelengths": 0.026, "birefringence_at_589_nm": 0.446, "abbe_number": null, "onset_of_direct_absorption_at_1_per_μm_eV": 1.33, "onset_above_band_gap_eV": 0.14, "onset_of_direct_absorption_at_10_per_μm_eV": 2.3, "direct_absorption_at_589_nm_per_μm": 4.3, "efficiency_of_an_ideal_solar_cell_0.5_μm_thick_by_direct_absorption_percent": 26.2}, "structure": {"cell": {"a": 7.661, "c": 4.626}, "sites": [["Li", "3f", 0.2365, 0, 0], ["Ca", "3g", 0.5748, 0, 0.5], ["Bi", "1b", 0, 0, 0.5], ["Bi", "2c", "1/3", "2/3", 0]], "relaxed_in": "r²SCAN+rVV10", "starting_structure": "a calculated one from the Open Quantum Materials Database"}, "ground_state": {"method": "r²SCAN+rVV10", "program": "dft", "energy_above_hull_meV_per_atom": 6, "magnetic_order": "none"}, "notes_on_the_results": {"notes": ["Spin–orbit coupling takes much of HSE06's gap, so this spectrum, which lacks it, may be far from the real one.", "Every transition is moved up by 0.11 eV, which makes the least direct gap 1.19 eV, as in HSE06. That is also its band gap.", "The transition across r²SCAN+rVV10's least direct gap, at Γ, is allowed: its Kane energy 2|p|²/m is 1.95 eV, as a mean over polarisations (0.00 across c and 5.8 along c). Another strong transition lies only 0.07 eV higher, and isn't counted.", "Some polarisation reaches 1 per μm at 1.22 eV, and at 1.89 eV all of them do, a spread of 0.68 eV. By axis, it is first reached at 1.89 eV across c and 1.22 eV along c.", "Up to 8 eV, the mean ε₂, smoothed by 0.1 eV, has peaks of 19 at 2.6 eV and 21 at 3.4 eV.", "Light of 589 nm lies above the direct gap, so the index there is the real part of a complex one, which we haven't tested and which can change fast with the wavelength. The mean index rises by 1.0603 from 656 to 486 nm, for an Abbe number of 3.1, which doesn't count, since the crystal absorbs at or near those wavelengths.", "Sunlight (AM1.5G) offers 40.5 mA/cm² above the band gap of 1.19 eV, of which a film 500 nm thick on a mirror, with no reflection at its front, absorbs 31.9. With only the radiative loss of a perfect absorber with that gap, a film's efficiency would be 26.2%.", "Spin–orbit coupling, which is left out, narrows the least direct gap by 0.58 eV, and may move the onsets by as much. The absorption at 589 nm could then be much stronger. A solar cell's efficiency could be far from this one.", "Spin–orbit coupling may invert these bands, which would make this spectrum's edge false.", "The remaining notes are on the crystal's structure and ground state.", "The crystal lies 6 meV per atom above another structure of this formula, one from the Materials Project in space group Pnma."]}, "run_times": {"this_property": ["HSE06 single point with band energies (9 atoms, 96 k-points, bands at 1 k-point): 41 s on 16 vCPUs (Intel Xeon).", "r²SCAN+rVV10 single point with independent-particle optics (9 atoms, 96 k-points, 100 bands, k·p interpolation between the k-points): 58 s on 4 vCPUs (Intel Xeon).", "r²SCAN+rVV10 single point with independent-particle optics (9 atoms, 96 k-points, 1 k-point for the optics, 30 empty bands): 39 s on 4 vCPUs (Intel Xeon).", "Together these used 17 vCPU-minutes."]}}